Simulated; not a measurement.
{"step": "MeCpH* → (MeCp)* + H*", "abbreviations": {"MeCpH": "1-methylcyclopentadiene, C6H8", "MeCp": "methylcyclopentadienyl, C6H7"}, "face": "Ru(0001)", "about": "Part of a network of reactions for the thermal atomic layer deposition of Ru on itself. The slab was cut from the crystal at rev-vdW-DF2's lattice (a = 2.711, c = 4.276 Å), and is 6.4 Å thick, with its lowest 50% of atoms held. In rev-vdW-DF2's tests of this slab with Cl, CO and an adatom, a finer k-mesh than the energies' moved an energy of adsorption by up to 0.01 eV (0.5%), a wider cell (where the site was the same) by 0.01 eV (0.6%), and more held layers by 0.07 eV (3.3%), where the percentages are of those energies' mean size.", "method": "Plane-wave PAW DFT in our DFT code. rev-vdW-DF2 made the structures and vibrations, from starts that learned potentials proposed, and r²SCAN+rVV10, optB88-vdW and RPBE are single points on those structures. optB88-vdW is close kin to rev-vdW-DF2, so their agreement shows little, and RPBE has no dispersion, so it binds large fragments too weakly. A star marks what is adsorbed. Each fragment is alone in its cell on a clean face, where a film that grows is crowded and rough. Energies are electronic, with no zero-point energy unless they say so. The slab is Ru64, with its lowest 32 atoms held, in a cell of 1.02 nm² by 22.5 Å, with a dipole correction. Its k-mesh is 2×2 shifted for structures and 3×3 shifted for energies, which are extrapolated from a Gaussian smearing of 0.2 eV. Each energy had a search for lower electronic states. rev-vdW-DF2's also tested for a magnet, and the other methods have spin only where it found one. Wavenumbers are with the slab held still, so by the reduced mass the stretch of a bond to one of its atoms is too low, by up to about half where that atom is much the lighter. Reactants and products are each at their lowest found, and apart, from runs that aren't among those timed here. Free molecules and solids were relaxed in rev-vdW-DF2 too, in cells and meshes of their own, and each method has one cutoff for them and the slab. Atoms count as bonded within 1.22 times the sum of their covalent radii plus 0.1 Å, and hollows of different stacking aren't told apart.", "search": "The learned potential PET-MAD began 18 scans and 40 guesses with the bonds half made, and refined the lowest, which it also tried at 24 other places. Another learned potential climbed from 32 copies of the lowest tops. DFT tried 4 of the lowest paths, and a lower one may exist. Moves between sites and conformers are taken to be faster than the step. One calculator jumped between all these structures, which is the likely cause of any warning on its trajectory's energy.", "known_errors": ["Against 15 barriers of small molecules on Ru, Rh, Ir and NiAl, derived from measurements (three are those of functionals that match molecular beams, one of them RPBE), the mean absolute error was 0.41 eV (46% of the mean size) in rev-vdW-DF2, 0.50 (55%) in r²SCAN+rVV10, 0.35 (39%) in optB88-vdW and 0.16 (18%) in RPBE. On average rev-vdW-DF2 put the 7 from the gas 0.56 eV (77%) too low, the 5 splittings on the surface 0.29 eV (31%) too low and the 3 recombinations 0.28 eV (22%) too high. In rev-vdW-DF2, 29 differences between them of over 0.2 eV (0.87 on average) were 58% off, and 86% had the right sign. So rev-vdW-DF2 missed our pass mark (0.2 eV and 25%, with differences under 50% off and 85% right in sign). RPBE met it. Trends between faces are barely tested. No measured case had a halogen, a precursor or a large ligand, or was on Mo or a silicide.", "A random 162 steps were searched again on PET-MAD alone, about three times as hard and from another seed. In rev-vdW-DF2 its top was over 0.1 eV lower (about 14% of a typical barrier) in 24, and that much higher in 11. Only 10 of the lower ones were converged saddles that lead to the products, and those were at most 0.5 eV lower.", "As a test of the program alone, VASP made r²SCAN+rVV10 single points on the same structures for 1099 steps of smaller fragments without spin. Its barriers differed from our DFT code's by a mean 0.004 eV (0.6% of their mean size), and by at most 0.03."], "outcome": "The top is a saddle that was converged on DFT's forces, with a negative curvature along its mode. DFT relaxations from its two sides gave the structures before and after it. Those could stop at 0.05 eV/Å, so either may be a shelf and no true minimum.", "top_above_the_reactants_eV": {"rev-vdW-DF2": 0.25, "r²SCAN+rVV10": 0.28, "optB88-vdW": 0.32, "RPBE": 0.31, "range": "0.07 eV, 24% of their mean size (0.07 eV without RPBE)"}, "top_above_the_free_molecule_eV": {"rev-vdW-DF2": -2.15, "r²SCAN+rVV10": -2.5, "optB88-vdW": -1.94, "RPBE": -0.37, "range": "2.13 eV, 122% of their mean size (0.56 eV without RPBE)", "signs": "agree"}, "reaction_energy_eV": {"rev-vdW-DF2": -0.69, "r²SCAN+rVV10": -0.73, "optB88-vdW": -0.62, "RPBE": -0.59, "range": "0.14 eV, 21% of their mean size (0.11 eV without RPBE)", "signs": "agree"}, "rates": {"about": "By transition-state theory, at kT/h over the highest in free energy of the top and the two sides, with no tunnelling, diffusion or count of equivalent paths. Where two fragments meet, a constant is per site, and is to be multiplied by both coverages. The adsorbate's atoms vibrate harmonically on a rigid slab, with imaginary modes and those under 50 cm⁻¹ raised to that, which understates the entropy of what is loosely bound.", "°C": [200, 300, 400], "forward": {"rev-vdW-DF2_zero_point_change_to_the_top_eV": -0.13, "rev-vdW-DF2_prefactor_over_the_top_at_300_°C_per_s": "1.4e+13", "log10_rate_constant_per_s": {"rev-vdW-DF2": [11.8, 12.1, 12.3], "r²SCAN+rVV10": [11.5, 11.9, 12.1], "optB88-vdW": [11.1, 11.5, 11.8], "RPBE": [11.2, 11.6, 11.9], "range": [0.7, 0.6, 0.5], "range_without_RPBE": [0.7, 0.6, 0.5]}}, "backward": {"rev-vdW-DF2_zero_point_change_to_the_top_eV": 0.0, "rev-vdW-DF2_prefactor_over_the_top_at_300_°C_per_s": "6.4e+12", "log10_rate_constant_per_s": {"rev-vdW-DF2": [2.8, 4.6, 5.8], "r²SCAN+rVV10": [2.1, 4.0, 5.3], "optB88-vdW": [2.8, 4.6, 5.8], "RPBE": [3.2, 4.9, 6.1], "range": [1.1, 0.9, 0.8], "range_without_RPBE": [0.7, 0.6, 0.5]}}, "from_the_gas": {"about": "Of an ideal gas that is trapped at every collision, and then either leaves or takes this step, on 15 sites a nm².", "collisions_per_site_and_s_at_10_Pa": [9000.0, 8200.0, 7600.0], "log10_chance_per_collision": {"rev-vdW-DF2": [0.0, 0.0, 0.0], "r²SCAN+rVV10": [0.0, 0.0, 0.0], "optB88-vdW": [0.0, 0.0, 0.0], "RPBE": [-0.5, -1.1, -1.6], "range": [0.5, 1.1, 1.6], "range_without_RPBE": [0.0, 0.0, 0.0]}}}, "in_rev-vdW-DF2": {"apart": {"MeCpH*": "C to 1 Ru (×4); H to 1 Ru", "(MeCp)*": "C to 1 Ru (×5)", "H*": "H to 3 Ru"}, "along_the_path": {"before": {"eV_against_the_top_on_the_structures_mesh": -0.26, "parting_C12–H13_Å": 1.15, "bonded": "C to 1 Ru (×4); H to 1 Ru"}, "top": {"eV_against_the_top_on_the_structures_mesh": 0.0, "parting_C12–H13_Å": 1.51, "bonded": "C to 1 Ru (×5); H to 1 Ru"}, "after": {"eV_against_the_top_on_the_structures_mesh": -0.78, "parting_C12–H13_Å": 2.58, "bonded": "C to 1 Ru (×5); H to 3 Ru"}}, "at_the_top": {"bonds_to_the_slab_Å": {"C5–Ru(s)": [2.23], "C6–Ru(s)": [2.27], "C8–Ru(s)": [2.2], "C10–Ru(s)": [2.25], "C12–Ru(s)": [2.27], "H13–Ru(s)": [1.68]}, "own_bonds_Å": {"C1–C5": 1.51, "C5–C6": 1.44, "C6–C8": 1.48, "C8–C10": 1.44, "C5–C12": 1.51, "C10–C12": 1.5}, "bader_charge_e": -0.35, "bader_charges_e": {"C1": 0.03, "C5": -0.09, "C6": -0.13, "C8": -0.12, "C10": -0.13, "C12": -0.1}, "work_function_eV": {"clean": 5.3, "with_it": 4.23}, "d_band_centre_of_the_bonded_atoms_when_clean_eV": -1.46, "largest_move_of_a_slab_atom_Å": 0.13, "wavenumbers_cm-1": "935i 60 90 104 178 253 277 297 334 380 425 554 597 651 730 762 790 834 878 908 949 976 1001 1031 1086 1119 1192 1220 1282 1301 1358 1369 1402 1425 1862 2865 2911 2921 2995 3056 3069 3086", "structure_Å": "C1 0.00 0.00 2.96; H2 0.45 0.94 2.59; H3 -0.22 0.15 4.03; H4 0.76 -0.79 2.86; C5 -1.27 -0.35 2.22; C6 -1.84 -1.67 2.20; H7 -1.33 -2.54 2.62; C8 -3.31 -1.57 2.18; H9 -3.95 -2.34 2.60; C10 -3.66 -0.17 2.12; H11 -4.60 0.22 2.51; C12 -2.40 0.64 2.23; H13 -2.15 1.95 1.54; H14 -2.40 1.31 3.11; Ru(s) -1.08 -1.12 0.13; Ru(s) -3.82 -1.12 0.08; Ru(s) -2.44 1.24 0.05"}}, "notes": ["No barrier was sought between the gas and its adsorbed state."], "run_times": ["a search for a fragment's poses with the learned potential PET-MAD (78 atoms): 605 s on 16 vCPUs (AMD EPYC).", "a search for a step's saddles with the learned potential PET-MAD (78 atoms): 1,025 s on 16 vCPUs (Intel Xeon).", "rev-vdW-DF2 search for a saddle and its ends in our DFT code, with the learned potential PET-MAD choosing the steps (78 atoms): 1,169 s on 16 vCPUs (Intel Xeon).", "rev-vdW-DF2 relaxation of a slab in our DFT code (64 atoms): 29 s on 16 vCPUs (AMD EPYC).", "rev-vdW-DF2 single point on a slab in our DFT code, with a search for lower electronic states, 3 runs (64 to 78 atoms): 16 to 855 s each on 16 vCPUs (AMD EPYC, Intel Xeon).", "r²SCAN+rVV10 single point on a slab in our DFT code, with a search for lower electronic states, 2 runs (64 to 78 atoms): 130 to 358 s each on 16 vCPUs (AMD EPYC, Intel Xeon).", "optB88-vdW single point on a slab in our DFT code, with a search for lower electronic states, 2 runs (64 to 78 atoms): 32 to 59 s each on 16 vCPUs (AMD EPYC).", "RPBE single point on a slab in our DFT code, with a search for lower electronic states, 2 runs (64 to 78 atoms): 24 to 137 s each on 16 vCPUs (AMD EPYC, Intel Xeon).", "searches for saddles and their ends with a learned potential, and not DFT (78 atoms): 21 s on one shared H100.", "rev-vdW-DF2 force constants of an adsorbate by finite differences in our DFT code, 3 runs (78 atoms): 349 to 1,269 s each on 16 vCPUs (AMD EPYC, Intel Xeon)."]}